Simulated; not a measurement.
{"subject": "Diffusion of H along the Σ9 (114)[1-10] symmetric tilt boundary of Au (fcc)", "series": ["Solutes and the host's own atoms diffusing along the Σ9 (114)[1-10] symmetric tilt boundary of Au (fcc), in which the moving element changes", "Diffusion of H along grain boundaries of Au (fcc), in which the boundary changes", "Diffusion of H along the Σ9 (114)[1-10] symmetric tilt boundary of metals, in which the host changes"], "method": "Plane-wave PAW r²SCAN, at a cutoff of 510 eV, with no spin–orbit coupling, zero-point energy, tunnelling or entropy. The periodic cell has 150 sites and one defect, 8.7 Å from its images. Its size is fixed, as are the atoms at its second boundary, 12.3 Å away. The perfect crystal's cell has 108 sites, and meshes that are about as dense. A learned potential proposed the defect's forms and the hops between them, some of several atoms at once, within about 4.5 Å of the boundary. An optimiser of ours then relaxed on r²SCAN's forces the forms that might be lowest, and the forms and saddles of the lowest routes, aiming at 0.03 eV/Å, on 3 k-points and with a Gaussian smearing of 0.25 eV. Those runs had no spin. Hops in which atoms pass from site to site in a ring round the cell were left out. Each relaxed hop was traced from end to end, in steps that move no atom by more than about 0.7 Å, so a short one may have no points but its ends and its top. No frequencies were calculated. Each energy is a single point on 23 k-points, with a search for lower electronic states, extrapolated from a smearing of 0.15 eV. There the program solves a few k-points and interpolates to the rest, and the search's trials take a coarser mesh. The other methods are such single points on r²SCAN's deciding structures, on 23 k-points, scaled to their own volume of Au: PBEsol (480 eV, lengths × 0.9893) and RPBE (480 eV, lengths × 1.0183). Lengths, charges and moments are r²SCAN's. A route is a chain of hops that carries H on without end, at least partly along the named direction, and its migration barrier is its highest point over that defect's lowest form. Each activation energy counts from the lowest state in its own cell, so where the boundary binds the mover it can have a higher one than the crystal and still carry more. An activation energy adds the cost of forming that defect from the lowest state of H in the same cell, with the host's atoms taken from or given to the perfect crystal. H was made to travel only as an interstitial.", "known_errors": "In random cases without a gap, a second search, twice as hard and on another potential, changed the easiest direction's value by 0.03 eV on average (2% of the mean value), and by over 0.1 eV in 4 of 32, and the other direction's by 0.02 eV on average (1% of the mean value), and by over 0.1 eV in 3 of 32. In tests, mostly of metals' grain boundaries, a new search in a cell of about twice the area changed the easiest direction's value by 0.15 eV on average (8% of the mean value), and by over 0.1 eV in 7 of 12, and the other direction's by 0.13 eV on average (6% of the mean value), and by over 0.1 eV in 3 of 11. One ordered boundary or interface at 0 K isn't a real one, which is more disordered and has many routes.", "lab_check": "This sort missed its lab check, of activation energies in metals. Differences between guests in one metal were off by 0.41 eV, or 148% of their measured size. Differences between metals' self-diffusion were off by 0.50 eV, or 54% of their measured size. Most guests' measurements are of the triple product, which includes segregation, and were compared with the route's top over the guest in the perfect crystal. The median of three of our higher-energy boundaries stood for a polycrystal. Each was taken in its easiest direction, though a real polycrystal needs the harder ones too.", "clean_boundary": {"method": "r²SCAN", "crystal": "fcc", "sigma": 9, "disorientation_deg": 38.94, "energy_J_m2": 0.273, "excess_volume_A": 0.15, "work_of_separation_J_m2": 1.76, "roomiest_hole_radius_A": 2.2, "roomiest_hole_radius_in_the_bulk_A": 2.06, "repeat_in_coincidence_cells": 1, "found_by": "A search of 22,311 trials on interatomic potentials, ranked by the learned PET-MAD, varied the grains' slide, the boundary's number of atoms and its repeat, at the crystal's composition. r²SCAN relaxed the lowest candidates, and this is the lowest of those that ended soundly, or the simplest that ties with it."}, "in_the_perfect_crystal": [{"defect": "H on a site", "searched": {"PET-MAD": {"starts": 5, "forms": 1}, "r²SCAN": {"forms": 1}}, "forms": [{"form": "A", "H": {"neighbours_A": {"Au": [1.84, 1.84, 1.85]}, "next_atom_beyond_those_A": 3.34, "Voronoi_volume_A3": 14.7, "from_the_nearest_Au_site_A": 1.7, "Bader_charge_e": -0.03}, "over_the_lowest_form_eV": {"r²SCAN": 0.0}}], "lowest_form_over_the_lowest_state_of_H_here_eV": {"r²SCAN": 0.11, "PBEsol": 0.26, "RPBE": 0.02}}, {"defect": "H as an interstitial", "searched": {"PET-MAD": {"starts": 27, "forms": 3, "paths": 61}, "r²SCAN": {"forms": 1, "paths": 2, "further_tops_looked_at": 6}}, "forms": [{"form": "A", "H": {"neighbours_A": {"Au": [1.89, 1.9, 1.9, 1.9]}, "next_atom_beyond_those_A": 3.42, "Voronoi_volume_A3": 10.7, "Bader_charge_e": -0.04}, "over_the_lowest_form_eV": {"r²SCAN": 0.0}}], "lowest_form_over_the_lowest_state_of_H_here_eV": {"r²SCAN": 0.0, "PBEsol": 0.0, "RPBE": 0.0}, "main_hops": [{"hop": 1, "between_forms": ["A", "A"], "atoms_that_move_A": [["H", 2.06]], "H_at_the_top": {"neighbours_A": {"Au": [1.79, 1.8]}, "next_atom_beyond_those_A": 2.19, "Voronoi_volume_A3": 9.8, "Bader_charge_e": -0.01}, "top_over_its_two_ends_eV": {"r²SCAN": [0.17, 0.17]}, "top_over_the_lowest_form_eV": {"r²SCAN": 0.17}}], "lowest_route_in_any_direction": {"hops_in_a_repeat": 2, "repeat_A": 2.91, "highest_hop": 1, "migration_barrier_eV": {"r²SCAN": 0.17, "PBEsol": 0.12, "RPBE": 0.14}}}], "at_the_boundary": [{"defect": "H on a site", "searched": {"PET-MAD": {"starts": 25, "forms": 11}, "r²SCAN": {"forms": 6}}, "forms": [{"form": "A", "H": {"height_A": 3.23, "neighbours_A": {"Au": [1.83, 1.84, 1.87]}, "next_atom_beyond_those_A": 3.29, "Voronoi_volume_A3": 14.7, "from_the_nearest_Au_site_A": 1.77, "Bader_charge_e": -0.04}, "over_the_lowest_form_eV": {"r²SCAN": 0.0}}, {"form": "B", "H": {"height_A": 0.74, "neighbours_A": {"Au": [1.84, 1.85, 1.86]}, "next_atom_beyond_those_A": 3.17, "Voronoi_volume_A3": 14.7, "from_the_nearest_Au_site_A": 1.43, "Bader_charge_e": -0.03}, "over_the_lowest_form_eV": {"r²SCAN": 0.03}}, {"form": "C", "H": {"height_A": 2.16, "neighbours_A": {"Au": [1.83, 1.86, 1.87]}, "next_atom_beyond_those_A": 2.89, "Voronoi_volume_A3": 14.7, "from_the_nearest_Au_site_A": 1.72, "Bader_charge_e": -0.02}, "over_the_lowest_form_eV": {"r²SCAN": 0.09}}], "lowest_form_over_the_lowest_state_of_H_here_eV": {"r²SCAN": 0.17, "PBEsol": 0.34, "RPBE": 0.06}}, {"defect": "H as an interstitial", "searched": {"PET-MAD": {"starts": 82, "forms": 49, "paths": 1041}, "r²SCAN": {"forms": 7, "paths": 4, "further_tops_looked_at": 136}}, "forms": [{"form": "A", "H": {"height_A": 1.82, "neighbours_A": {"Au": [1.8, 1.81, 1.93]}, "next_atom_beyond_those_A": 2.78, "Voronoi_volume_A3": 11.7, "Bader_charge_e": -0.03}, "over_the_lowest_form_eV": {"r²SCAN": 0.0}}, {"form": "B", "H": {"height_A": 3.21, "neighbours_A": {"Au": [1.88, 1.88, 1.99, 2.02]}, "next_atom_beyond_those_A": 3.39, "Voronoi_volume_A3": 11.4, "Bader_charge_e": -0.05}, "over_the_lowest_form_eV": {"r²SCAN": 0.0}}, {"form": "C", "H": {"height_A": 0.89, "neighbours_A": {"Au": [1.74, 1.76]}, "next_atom_beyond_those_A": 2.46, "Voronoi_volume_A3": 12.5, "Bader_charge_e": -0.01}, "over_the_lowest_form_eV": {"r²SCAN": 0.04}}, {"form": "D", "H": {"height_A": 1.34, "neighbours_A": {"Au": [1.79, 1.84, 2.01]}, "next_atom_beyond_those_A": 2.58, "Voronoi_volume_A3": 11.7, "Bader_charge_e": -0.01}, "over_the_lowest_form_eV": {"r²SCAN": 0.07}}, {"form": "E", "H": {"height_A": 0.41, "neighbours_A": {"Au": [1.88, 1.88, 1.88, 2.02]}, "next_atom_beyond_those_A": 3.29, "Voronoi_volume_A3": 11.2, "Bader_charge_e": -0.04}, "over_the_lowest_form_eV": {"r²SCAN": 0.12}}], "lowest_form_over_the_lowest_state_of_H_here_eV": {"r²SCAN": 0.0, "PBEsol": 0.0, "RPBE": 0.0}, "main_hops": [{"hop": 1, "between_forms": ["C", "D"], "atoms_that_move_A": [["H", 1.0]], "H_at_the_top": {"height_A": 1.06, "neighbours_A": {"Au": [1.77, 1.96, 2.18, 2.26]}, "next_atom_beyond_those_A": 2.52, "Voronoi_volume_A3": 11.8, "Bader_charge_e": -0.01}, "top_over_its_two_ends_eV": {"r²SCAN": [0.06, 0.03]}, "top_over_the_lowest_form_eV": {"r²SCAN": 0.1}}, {"hop": 2, "between_forms": ["A", "A"], "atoms_that_move_A": [["H", 2.97]], "H_at_the_top": {"height_A": 1.15, "neighbours_A": {"Au": [1.82, 1.85, 1.98, 2.05]}, "next_atom_beyond_those_A": 3.04, "Voronoi_volume_A3": 11.0, "Bader_charge_e": -0.04}, "top_over_its_two_ends_eV": {"r²SCAN": [0.1, 0.1]}, "top_over_the_lowest_form_eV": {"r²SCAN": 0.1}}, {"hop": 3, "between_forms": ["E", "C"], "atoms_that_move_A": [["H", 2.84]], "H_at_the_top": {"height_A": 0.8, "neighbours_A": {"Au": [1.81, 1.87]}, "next_atom_beyond_those_A": 2.12, "Voronoi_volume_A3": 10.5, "Bader_charge_e": -0.02}, "top_over_its_two_ends_eV": {"r²SCAN": [0.08, 0.16]}, "top_over_the_lowest_form_eV": {"r²SCAN": 0.2}}, {"hop": 4, "between_forms": ["E", "D"], "atoms_that_move_A": [["H", 3.53]], "H_at_the_top": {"height_A": 0.14, "neighbours_A": {"Au": [1.82, 1.84, 2.14, 2.15]}, "next_atom_beyond_those_A": 2.74, "Voronoi_volume_A3": 10.5, "Bader_charge_e": -0.01}, "top_over_its_two_ends_eV": {"r²SCAN": [0.12, 0.17]}, "top_over_the_lowest_form_eV": {"r²SCAN": 0.25}}], "lowest_route_along_[1-10]": {"hops_in_a_repeat": 1, "repeat_A": {"[1-10]": 2.92, "[22-1]": 0.0}, "highest_hop": 2, "migration_barrier_eV": {"r²SCAN": 0.1, "PBEsol": 0.14, "RPBE": 0.08}}, "lowest_route_along_[22-1]": {"hops_in_a_repeat": 6, "repeat_A": {"[1-10]": 2.92, "[22-1]": 12.37}, "highest_hop": 4, "migration_barrier_eV": {"r²SCAN": 0.25, "PBEsol": 0.23, "RPBE": 0.21}}}], "result": {"in the perfect crystal": {"carried_in_r²SCAN_by": "H as an interstitial", "activation_energy_eV": {"r²SCAN": 0.17, "PBEsol": 0.12, "RPBE": 0.14}}, "along [1-10]": {"carried_in_r²SCAN_by": "H as an interstitial", "activation_energy_eV": {"r²SCAN": 0.1, "PBEsol": 0.14, "RPBE": 0.08}}, "along [22-1]": {"carried_in_r²SCAN_by": "H as an interstitial", "activation_energy_eV": {"r²SCAN": 0.25, "PBEsol": 0.23, "RPBE": 0.21}}, "segregation_energy_eV_negative_if_bound": {"r²SCAN": -0.22, "PBEsol": -0.25, "RPBE": -0.19}, "easiest_top_over_the_lowest_state_in_the_perfect_crystal_eV": {"r²SCAN": -0.12, "PBEsol": -0.12, "RPBE": -0.11}, "easiest_direction_less_the_perfect_crystal_eV": {"r²SCAN": -0.07, "PBEsol": 0.01, "RPBE": -0.06}, "agreement": "In r²SCAN and RPBE the activation energy is lower along the boundary. In PBEsol the difference is within 0.05 eV of zero. They span 0.08 eV, or 114% of the largest.", "with_the_segregation_energy_counted": {"about": "That difference plus the segregation energy is the change in the activation energy of the flux of H, while it's dilute and in equilibrium with the perfect crystal. A strongly bound one soon fills its sites, and then gains less.", "easiest_direction_less_the_perfect_crystal_eV": {"r²SCAN": -0.29, "PBEsol": -0.24, "RPBE": -0.25}, "agreement": "The methods agree on the sign. In r²SCAN, PBEsol and RPBE that flux has a lower activation energy along the boundary. They span 0.05 eV, or 17% of the largest."}, "log10_rates": {"about": "The common logarithm of (kT/h) exp(−E/kT), per second, with that activation energy as E. The prefactor is assumed, and entropies and correlation are left out, so it may be off by a few powers of ten.", "at_100_C": {"easiest direction": {"r²SCAN": 11.5, "PBEsol": 11.0, "RPBE": 11.8, "spread": 0.8}, "perfect crystal": {"r²SCAN": 10.6, "PBEsol": 11.3, "RPBE": 11.0, "spread": 0.7}}, "at_400_C": {"easiest direction": {"r²SCAN": 12.4, "PBEsol": 12.1, "RPBE": 12.5, "spread": 0.4}, "perfect crystal": {"r²SCAN": 11.9, "PBEsol": 12.2, "RPBE": 12.1, "spread": 0.3}}}}, "structures": {"of": "H as an interstitial, at the boundary, relaxed in r²SCAN", "cell_A": [[8.7493, 0.0, 0.0], [0.0, 12.3734, 0.0], [0.0, 0.0, 24.6024]], "boundary_at_z_A": 12.3, "symbols": "Au Au Au Au Au Au Au Au Au Au Au Au Au Au Au Au Au Au Au Au Au Au Au Au Au Au Au Au Au Au Au Au Au Au Au Au Au Au Au Au Au Au Au Au Au Au Au Au Au Au Au Au Au Au Au Au Au Au Au Au Au Au Au Au Au Au Au Au Au Au Au Au Au Au Au Au Au Au Au Au Au Au Au Au Au Au Au Au Au Au Au Au Au Au Au Au Au Au Au Au Au Au Au Au Au Au Au Au Au Au Au Au Au Au Au Au Au Au Au Au Au Au Au Au Au Au Au Au Au Au Au Au Au Au Au Au Au Au Au Au Au Au Au Au Au Au Au Au Au Au H", "lowest_form_A": [[2.19, 4.42, 0.0], [0.73, 6.77, 0.64], [0.73, 2.06, 1.28], [2.19, 9.0, 1.76], [0.73, 2.81, 22.84], [2.19, 8.25, 23.32], [2.19, 0.58, 23.96], [0.73, 10.61, 24.6], [5.1, 4.42, 0.0], [3.65, 6.77, 0.64], [3.65, 2.06, 1.28], [5.1, 9.0, 1.76], [3.65, 2.81, 22.84], [5.1, 8.25, 23.32], [5.1, 0.58, 23.96], [3.65, 10.61, 24.6], [8.02, 4.42, 0.0], [6.56, 6.77, 0.64], [6.56, 2.06, 1.28], [8.02, 9.0, 1.76], [6.56, 2.81, 22.84], [8.02, 8.25, 23.32], [8.02, 0.58, 23.96], [6.56, 10.61, 24.6], [2.18, 12.05, 2.28], [0.74, 4.62, 2.5], [0.74, 7.27, 3.48], [2.18, 2.44, 3.73], [0.72, 10.08, 3.99], [0.71, 0.35, 4.92], [2.19, 5.22, 4.9], [2.19, 7.95, 5.83], [0.72, 3.12, 6.17], [2.17, 10.68, 6.4], [2.17, 1.03, 7.41], [0.72, 5.88, 7.35], [0.72, 8.56, 8.2], [2.17, 3.78, 8.62], [0.7, 11.36, 8.79], [0.71, 1.61, 9.86], [2.27, 6.63, 9.91], [2.16, 9.54, 10.45], [0.69, 4.14, 11.14], [0.73, 11.75, 11.63], [2.19, 1.74, 12.38], [0.72, 8.46, 12.56], [2.17, 5.98, 12.85], [2.19, 10.71, 13.83], [0.73, 3.59, 13.97], [0.74, 0.66, 14.73], [2.18, 7.98, 14.91], [2.19, 5.32, 15.68], [0.73, 10.11, 16.2], [2.2, 2.6, 16.34], [2.2, 12.29, 17.23], [0.72, 7.25, 17.28], [0.72, 4.56, 18.11], [2.18, 9.33, 18.54], [0.74, 1.88, 18.77], [0.73, 11.48, 19.66], [2.17, 6.51, 19.74], [2.19, 3.86, 20.56], [0.72, 8.63, 20.91], [2.19, 1.08, 21.13], [2.18, 10.82, 22.09], [0.71, 5.83, 22.32], [5.09, 12.05, 2.29], [3.65, 4.63, 2.5], [3.65, 7.27, 3.48], [5.1, 2.44, 3.72], [3.63, 10.09, 3.99], [3.63, 0.35, 4.93], [5.1, 5.23, 4.92], [5.1, 7.96, 5.82], [3.64, 3.13, 6.17], [5.08, 10.68, 6.41], [5.08, 1.04, 7.42], [3.64, 5.88, 7.36], [3.64, 8.59, 8.19], [5.08, 3.8, 8.63], [3.62, 11.38, 8.8], [3.63, 1.64, 9.88], [5.07, 6.61, 9.93], [5.08, 9.55, 10.45], [3.61, 4.24, 11.08], [3.64, 11.76, 11.63], [5.1, 1.73, 12.38], [3.63, 8.44, 12.53], [5.08, 5.98, 12.81], [5.11, 10.7, 13.82], [3.64, 3.61, 13.93], [3.66, 0.66, 14.72], [5.1, 7.98, 14.9], [5.1, 5.32, 15.66], [3.65, 10.11, 16.2], [5.11, 2.61, 16.33], [5.12, 12.29, 17.22], [3.64, 7.25, 17.27], [3.64, 4.56, 18.11], [5.1, 9.33, 18.54], [3.66, 1.88, 18.77], [3.65, 11.48, 19.65], [5.09, 6.51, 19.73], [5.1, 3.87, 20.56], [3.64, 8.63, 20.91], [5.1, 1.08, 21.13], [5.1, 10.82, 22.09], [3.62, 5.83, 22.32], [8.01, 12.05, 2.28], [6.57, 4.62, 2.5], [6.57, 7.27, 3.48], [8.02, 2.44, 3.73], [6.55, 10.08, 3.99], [6.54, 0.35, 4.93], [8.02, 5.22, 4.9], [8.02, 7.95, 5.83], [6.55, 3.13, 6.17], [8.0, 10.68, 6.4], [8.0, 1.03, 7.41], [6.55, 5.89, 7.36], [6.55, 8.59, 8.19], [8.0, 3.78, 8.62], [6.53, 11.38, 8.79], [6.54, 1.63, 9.88], [7.87, 6.63, 9.93], [8.01, 9.54, 10.45], [6.53, 4.23, 11.08], [6.57, 11.76, 11.63], [8.02, 1.74, 12.38], [6.55, 8.44, 12.53], [7.98, 5.98, 12.85], [8.02, 10.71, 13.83], [6.56, 3.61, 13.93], [6.58, 0.67, 14.72], [8.01, 7.98, 14.91], [8.02, 5.32, 15.68], [6.56, 10.11, 16.2], [8.02, 2.6, 16.34], [8.03, 12.29, 17.23], [6.55, 7.25, 17.27], [6.55, 4.56, 18.11], [8.01, 9.33, 18.54], [6.57, 1.88, 18.77], [6.56, 11.48, 19.65], [8.0, 6.51, 19.74], [8.02, 3.86, 20.56], [6.55, 8.63, 20.91], [8.02, 1.08, 21.13], [8.01, 10.82, 22.09], [6.54, 5.83, 22.32], [0.7, 5.95, 10.48]], "top_of_the_easiest_route_A": [[2.19, 4.42, 0.0], [0.73, 6.77, 0.64], [0.73, 2.06, 1.28], [2.19, 9.0, 1.76], [0.73, 2.81, 22.84], [2.19, 8.25, 23.32], [2.19, 0.58, 23.96], [0.73, 10.61, 24.6], [5.1, 4.42, 0.0], [3.65, 6.77, 0.64], [3.65, 2.06, 1.28], [5.1, 9.0, 1.76], [3.65, 2.81, 22.84], [5.1, 8.25, 23.32], [5.1, 0.58, 23.96], [3.65, 10.61, 24.6], [8.02, 4.42, 0.0], [6.56, 6.77, 0.64], [6.56, 2.06, 1.28], [8.02, 9.0, 1.76], [6.56, 2.81, 22.84], [8.02, 8.25, 23.32], [8.02, 0.58, 23.96], [6.56, 10.61, 24.6], [2.18, 12.05, 2.28], [0.74, 4.63, 2.5], [0.74, 7.26, 3.48], [2.19, 2.45, 3.73], [0.72, 10.08, 3.99], [0.72, 0.35, 4.91], [2.19, 5.22, 4.92], [2.19, 7.94, 5.83], [0.72, 3.11, 6.17], [2.17, 10.67, 6.39], [2.17, 1.01, 7.4], [0.71, 5.87, 7.38], [0.71, 8.58, 8.18], [2.17, 3.77, 8.62], [0.71, 11.35, 8.78], [0.72, 1.59, 9.87], [2.16, 6.69, 9.83], [2.17, 9.54, 10.45], [0.64, 4.13, 11.11], [0.73, 11.72, 11.63], [2.19, 1.7, 12.38], [0.72, 8.38, 12.51], [2.16, 5.92, 12.94], [2.19, 10.65, 13.8], [0.73, 3.54, 13.97], [0.74, 0.6, 14.72], [2.18, 7.95, 14.91], [2.19, 5.27, 15.72], [0.73, 10.07, 16.17], [2.19, 2.55, 16.34], [2.2, 12.24, 17.23], [0.72, 7.23, 17.27], [0.72, 4.54, 18.13], [2.18, 9.32, 18.53], [0.73, 1.85, 18.76], [0.73, 11.47, 19.66], [2.18, 6.51, 19.73], [2.18, 3.87, 20.57], [0.72, 8.63, 20.91], [2.18, 1.08, 21.12], [2.18, 10.82, 22.09], [0.72, 5.83, 22.32], [5.1, 12.05, 2.28], [3.65, 4.63, 2.5], [3.65, 7.26, 3.48], [5.11, 2.45, 3.73], [3.64, 10.08, 3.99], [3.64, 0.35, 4.91], [5.11, 5.22, 4.92], [5.11, 7.94, 5.83], [3.64, 3.11, 6.17], [5.09, 10.67, 6.39], [5.09, 1.02, 7.41], [3.65, 5.87, 7.38], [3.65, 8.57, 8.18], [5.08, 3.77, 8.62], [3.63, 11.35, 8.78], [3.63, 1.59, 9.86], [5.09, 6.57, 9.96], [5.09, 9.51, 10.44], [3.68, 4.13, 11.1], [3.65, 11.73, 11.63], [5.11, 1.7, 12.38], [3.64, 8.38, 12.51], [5.09, 5.92, 12.84], [5.11, 10.65, 13.79], [3.65, 3.54, 13.97], [3.66, 0.6, 14.72], [5.1, 7.93, 14.89], [5.11, 5.27, 15.69], [3.65, 10.07, 16.18], [5.11, 2.56, 16.34], [5.12, 12.24, 17.22], [3.65, 7.23, 17.27], [3.64, 4.54, 18.13], [5.1, 9.32, 18.53], [3.65, 1.85, 18.76], [3.65, 11.47, 19.66], [5.1, 6.51, 19.73], [5.1, 3.87, 20.57], [3.64, 8.63, 20.91], [5.1, 1.08, 21.12], [5.1, 10.82, 22.09], [3.64, 5.83, 22.32], [8.02, 12.05, 2.28], [6.57, 4.63, 2.5], [6.57, 7.26, 3.48], [8.02, 2.45, 3.73], [6.56, 10.07, 3.99], [6.55, 0.34, 4.91], [8.02, 5.22, 4.92], [8.01, 7.94, 5.83], [6.56, 3.12, 6.18], [8.01, 10.67, 6.39], [8.0, 1.02, 7.41], [6.56, 5.87, 7.39], [6.55, 8.54, 8.2], [8.01, 3.78, 8.62], [6.54, 11.34, 8.78], [6.55, 1.6, 9.87], [7.99, 6.57, 9.97], [8.01, 9.51, 10.44], [6.54, 4.2, 11.07], [6.56, 11.72, 11.62], [8.02, 1.69, 12.38], [6.55, 8.37, 12.5], [8.0, 5.92, 12.84], [8.02, 10.65, 13.79], [6.56, 3.56, 13.94], [6.57, 0.61, 14.71], [8.02, 7.93, 14.89], [8.02, 5.27, 15.69], [6.56, 10.06, 16.17], [8.02, 2.56, 16.34], [8.03, 12.24, 17.22], [6.56, 7.23, 17.26], [6.56, 4.54, 18.13], [8.02, 9.32, 18.53], [6.56, 1.85, 18.76], [6.56, 11.47, 19.66], [8.01, 6.51, 19.73], [8.02, 3.87, 20.57], [6.56, 8.63, 20.91], [8.02, 1.08, 21.12], [8.02, 10.82, 22.09], [6.55, 5.83, 22.32], [2.21, 5.44, 11.15]]}, "run_times": ["search for forms and paths on the learned potential PET-MAD, 21 runs (108 to 151 atoms): 2 to 901 s each on 8 vCPUs (AMD EPYC, Intel Xeon).", "search for forms and paths on the learned potential PET-MAD (151 atoms): 6,165 s on 16 vCPUs (AMD EPYC).", "force constants on the learned potential PET-MAD, from which DFT's optimiser starts, 9 runs (150 to 151 atoms): 38 to 215 s each on 8 vCPUs (AMD EPYC, Intel Xeon).", "r²SCAN relaxations of forms, paths and saddles in the DFT code, 21 runs (150 to 151 atoms): 11 to 228 s each on one H100.", "r²SCAN single point, with a search for lower electronic states, in the DFT code, 15 runs (108 to 151 atoms): 38 to 79 s each on one H100.", "PBEsol stresses of the perfect crystal, for its lattice, in the DFT code (1 atoms): 5 s on 16 vCPUs (AMD EPYC).", "PBEsol single point, with a search for lower electronic states, in the DFT code, 10 runs (108 to 151 atoms): 23 to 47 s each on one H100.", "RPBE stresses of the perfect crystal, for its lattice, in the DFT code (1 atoms): 8 s on 16 vCPUs (AMD EPYC).", "RPBE single point, with a search for lower electronic states, in the DFT code, 10 runs (108 to 151 atoms): 17 to 32 s each on one H100.", "r²SCAN relaxations of forms, paths and saddles in the DFT code, 7 runs (108 to 109 atoms): 375 to 3,646 s each on 8 vCPUs (AMD EPYC, AMD EPYC 9755, Intel Xeon).", "r²SCAN single point, with a search for lower electronic states, in the DFT code, 2 runs (109 atoms): 302 to 389 s each on 16 vCPUs (AMD EPYC 9755, Intel Xeon 6975P-C).", "PBEsol single point, with a search for lower electronic states, in the DFT code, 2 runs (109 atoms): 173 to 196 s each on 16 vCPUs (AMD EPYC 9755).", "RPBE single point, with a search for lower electronic states, in the DFT code, 2 runs (109 atoms): 168 to 188 s each on 16 vCPUs (AMD EPYC 9755, Intel Xeon 6975P-C)."]}